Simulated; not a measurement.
{"formula": "Au3GaSn", "space_group": "P2_1/m", "property": "Mössbauer parameters", "of": {"nucleus": "197Au"}, "method": {"name": "r²SCAN", "program": "dft", "known_error": "Those of linear gold(I) were 11 to 38% too small, and those of square-planar gold(III) up to 1.9 mm/s off, most of all where the measured one is near zero."}, "notes": ["Spin–orbit coupling is left out, which can move the gradients at and beside Au and Sn. In our tests it moved some heavy elements' by next to nothing, and Bi's in Bi₂Se₃ by over half."], "structure": {"cell": {"a": 5.566, "b": 4.145, "c": 8.809, "beta": 94.43}, "sites": [["Au", "2e", 0.0339, 0.25, 0.2191], ["Au", "2e", 0.1858, 0.25, 0.5476], ["Au", "2e", 0.7061, 0.25, 0.9641], ["Ga", "2e", 0.2558, 0.25, 0.8506], ["Sn", "2e", 0.6666, 0.25, 0.6454]], "relaxed_in": "r²SCAN", "starting_structure": "a calculated one from the Alexandria database"}, "values": {"sites": {"Au1": {"isomer_shift_mm_per_s": null, "quadrupole_splitting_mm_per_s": -1.59, "Vzz_1e21_V_per_m2": -14.9, "asymmetry": 0.15, "Vzz_axis": "towards a neighbouring Au"}, "Au2": {"isomer_shift_mm_per_s": null, "quadrupole_splitting_mm_per_s": -1.19, "Vzz_1e21_V_per_m2": -11.2, "asymmetry": 0.06, "Vzz_axis": "at 25° to its shortest bond (to Ga)"}, "Au3": {"isomer_shift_mm_per_s": null, "quadrupole_splitting_mm_per_s": -1.99, "Vzz_1e21_V_per_m2": -18.7, "asymmetry": 0.02, "Vzz_axis": "towards a neighbouring Au"}}}, "ground_state": {"method": "r²SCAN", "program": "dft", "energy_above_hull_meV_per_atom": 44, "magnetic_order": "none"}, "notes_on_the_results": {"notes": ["The parameters are for atoms at rest. Velocities are for the γ ray of 77.3 keV. The splitting has the sign of eQVzz, for the ground level's tabulated quadrupole moment Q of +547 mb (Stone, IAEA, INDC(NDS)-0833, 2021). A site's number counts its element's sites in the structure's order.", "At Au1 the isomer shift comes out as +1.99 mm/s.", "At Au2 the isomer shift comes out as +2.09 mm/s.", "At Au3 the isomer shift comes out as +2.23 mm/s.", "By Löwdin's projections in the DFT code, Au1's d orbitals hold 9.66 electrons, and dxy + dx²−y² − (dxz + dyz)/2 − dz² is +0.04, with z along the axis of Vzz; Au2's d orbitals hold 9.66 electrons, and dxy + dx²−y² − (dxz + dyz)/2 − dz² is +0.02, with z along the axis of Vzz; Au3's d orbitals hold 9.64 electrons, and dxy + dx²−y² − (dxz + dyz)/2 − dz² is +0.07, with z along the axis of Vzz. These counts move charge from anions to cations, so they compare only between sites with like neighbours, and to about 0.03 electron. A positive imbalance makes Vzz more positive, but uneven p orbitals, which aren't counted, often outweigh it.", "The isomer shift is against a source in Pt, from the density at the nucleus by a straight line that is fitted to the measured shifts of 12 sites. It misses those by nearly a fifth of their range, so the shift isn't given as a value."]}, "run_times": {"this_property": ["r²SCAN single point with electric field gradients (10 atoms, 2,002 k-points): 44 s on 16 vCPUs (Intel Xeon).", "r²SCAN single point with electric field gradients on a coarser k-mesh as a check (10 atoms, 972 k-points): 44 s on 16 vCPUs (Intel Xeon).", "r²SCAN single point (10 atoms, 420 k-points): 28 s on 16 vCPUs (Intel Xeon).", "Together these used 31 vCPU-minutes."]}}